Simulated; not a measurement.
{"formula": "Ti2Se3", "space_group": "C2/c", "property": "band gap", "method": {"name": "HSE06, without phonons or spin–orbit coupling", "program": "dft", "known_error": "In our tests on 44 magnetic insulators of 3d metals, HSE06 missed the measured gap, mostly an edge of absorption, by 0.7 eV on average, and was usually too wide."}, "notes": ["Whether the gap is direct is judged in the zone of the magnetic cell, which is twice as large as the crystal's primitive cell and folds its bands.", "HSE06 can hold up moments and open a false gap in a compound that is really a metal, as many with one d electron or a mixed valence are.", "The remaining notes are on the crystal's structure and ground state.", "Without a U, r²SCAN can turn an insulating sulfide or selenide with moments into a metal, as r²SCAN did GaV₄S₈ in our tests, though most such metals had no gap in HSE06 either.", "r²SCAN can give a metal moments that are too large, or that the real one lacks, and can choose the wrong order."], "caution": "Some of these results are doubtful; see the notes after them.", "values": {"band_gap_eV": 0.91, "gap_type": "indirect", "least_direct_gap_eV": 1.17, "sizes_of_the_largest_moments_within_atomic_spheres_μB": {"Ti": 0.8}}, "structure": {"cell": {"a": 6.369, "b": 10.889, "c": 6.245, "beta": 108.45}, "sites": [["Ti", "4e", 0, 0.2399, 0.25], ["Ti", "4e", 0, 0.928, 0.25], ["Se", "4c", 0.25, 0.25, 0], ["Se", "8f", 0.2412, 0.4178, 0.4987]], "relaxed_in": "r²SCAN", "starting_structure": "a calculated one from the Alexandria database"}, "ground_state": {"method": "r²SCAN", "program": "dft", "energy_above_hull_meV_per_atom": 85, "band_gap_eV": 0.0, "magnetic_order": "antiferromagnetic"}, "notes_on_the_results": {"notes": ["HSE06's state is the lower of two that were found with the d or f orbitals filled differently, by 20 meV per atom.", "The structure was relaxed as a metal's, since r²SCAN leaves it no gap.", "The remaining notes are on the crystal's structure and ground state.", "The crystal lies 85 meV per atom above another structure of this formula, one from OQMD in space group P2_1/m."]}, "run_times": {"this_property": ["HSE06 single point with band energies, 6 runs (20 atoms, 40 k-points, spin-polarised): from 2.2 min (bands at 10 k-points) to 3.7 min (bands at 17 k-points) on 32 vCPUs, summing to 17 min.", "PBEsol+U single point, 2 runs (20 atoms, 8 k-points, spin-polarised): 15 to 18 s each on 4 vCPUs (Intel Xeon).", "PBEsol+U search for the lowest filling of the orbitals (20 atoms, 8 k-points, spin-polarised, light settings): 7.7 min on 4 vCPUs (Intel Xeon).", "Together these used 9.7 vCPU-hours."]}}